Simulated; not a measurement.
{"formula": "BaZnO2", "space_group": "P3_121", "property": "orbital make-up of the electronic states", "method": {"name": "r²SCAN, with Löwdin's projections of the states", "program": "our DFT code", "known_error": "In our tests on 61 crystals, our DFT code and VASP agreed within 0.05 eV on a centre and 1 point on a share nine times in ten, but another choice of orbitals often changes a share by 10 to 60% of itself, and typically moves a centre by 0.1 eV, or by 0.3 for an early metal's d and 0.7 for a metal's p."}, "notes": ["Our DFT code projects the states on free atoms' orbitals, made orthogonal by Löwdin's method, and our own script averages over energy, so counts and shares are approximate.", "A shell's centre is the mean energy of the middle 80% of its filled states, over all its element's atoms, and its marks are the means around their 10% and 90% points. Its count includes its share of the bonds, so a formally empty shell has one too.", "What a shell has below the lowest energy that is counted, as in the 2s bands of N, O and F, is left out, so its count can be short.", "In our tests against measurement (in arXiv:1505.05245 and arXiv:2007.11150), r²SCAN put the d states of Zn and Cd 1.6 to 3.2 eV too high.", "Energies are from the valence-band top, and states are counted down to −12 eV, or −17 for Ba 5p and Zn 3d. A shell may have gaps between its marks, so its centre is a mean and needn't be a level. Weight in a distant band can pull a mark far out, and the centre too.", "The shares of the highest filled and the lowest empty state are means over any states that are degenerate with them. Those within 0.3 eV can differ, since a flatter band nearby can outweigh that state.", "The empty d shell of Ba is projected on for the shares, and not for the counts.", "The d shell of Ba is wide enough to take in part of the neighbours' states, so its weight in the filled states can be too high.", "These states are calculated without spin–orbit coupling, which would split Ba 5p.", "The remaining notes are on the crystal's structure and ground state.", "The gap in r²SCAN is typically 20 to 30% too narrow, by our tests."], "caution": "Some of these results are doubtful; see the notes after them.", "values": {"filled_shells": {"Ba 5p": {"electrons_per_atom": 5.9, "centre_eV": -10.97, "lower_mark_eV": -11.3, "upper_mark_eV": -10.2}, "Zn 3d": {"electrons_per_atom": 9.9, "centre_eV": -4.74, "lower_mark_eV": -5.5, "upper_mark_eV": -2.5}, "O 2p": {"electrons_per_atom": 5.4, "centre_eV": -1.74, "lower_mark_eV": -5.0, "upper_mark_eV": -0.3}}, "shares_within_0.3_eV_of_the_valence_band_top_percent": {"O 2p": 80, "Zn 3d": 15, "Ba 5d": 2, "the rest": 4}, "shares_within_0.3_eV_of_the_conduction_band_bottom_percent": {"O 2p": 9, "Ba 5d": 4, "Zn 3d": 2, "the rest": 85}, "shares_of_the_highest_filled_state_percent": {"O 2p": 78, "Zn 3d": 17, "Ba 5d": 3, "the rest": 2}, "shares_of_the_lowest_empty_state_percent": {"O 2p": 7, "Ba 5d": 3, "Zn 3d": 2, "the rest": 88}}, "structure": {"cell": {"a": 5.881, "c": 6.729}, "sites": [["Ba", "3a", 0.346, 0, "1/3"], ["Zn", "3b", 0.4162, 0, "5/6"], ["O", "6c", 0.1272, 0.7036, 0.9593]], "relaxed_in": "r²SCAN", "starting_structure": "a measured one from the Crystallography Open Database"}, "ground_state": {"method": "r²SCAN", "program": "our DFT code", "energy_above_hull_meV_per_atom": 0, "magnetic_order": "none"}, "notes_on_the_results": {"notes": ["The highest energy at which Ba 5p holds most of the states is −10.65 eV, and the next band begins 5.05 eV above that.", "The rest of the states lies in shells that aren't named, such as most elements' outer s, or in no orbital, as between the atoms. At the conduction-band bottom it is so large that the named shells are a poor description. Most metals' empty p shells aren't projected on, so their neighbours' counts and shares take in part of that weight."]}, "run_times": {"this_property": ["Our DFT code, r²SCAN single point with density of states, 2 runs (12 atoms, 100 k-points, 1,089-point k-mesh for the density of states): 20 to 39 s each on 16 vCPUs.", "Of these, the runs added for the analysis of the shells used 5.3 vCPU-minutes.", "Of these, the runs added for the analysis of the band edges used 10 vCPU-minutes."]}}